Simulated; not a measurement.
{"formula": "Sb2O3", "space_group": "Pccn", "property": "quasiparticle band gap", "method": {"name": "G₀W₀ from r²SCAN, without phonons or spin–orbit coupling, but for the values that name the coupling", "program": "dft", "known_error": "In our tests on 25 oxides such as SnO₂, CaO and LaAlO₃, G₀W₀ from r²SCAN missed 12 measured band gaps by 0.4 eV on average, either way, and lay 0.3 above 13 edges of absorption."}, "notes": ["For the gap with spin–orbit coupling, each band edge is moved as the coupling moves it in r²SCAN.", "Excitons absorb light below this gap: by some tens of meV in a covalent semiconductor, by up to several tenths of an eV in an oxide, and by 1 to 4 eV where molecular ions or separate groups, such as NO₂⁻ or VO₄³⁻, hold them.", "The DFT code gives the quasiparticle levels, and our own scripts extrapolate them in plane waves and k-points and interpolate them onto a denser mesh of k-points."], "structure": {"cell": {"a": 5.029, "b": 12.519, "c": 5.438}, "sites": [["Sb", "8e", 0.0465, 0.1274, 0.1786], ["O", "4c", 0.25, 0.25, 0.0247], ["O", "8e", 0.152, 0.0592, 0.8567]], "relaxed_in": "r²SCAN", "starting_structure": "a measured one from the Crystallography Open Database"}, "values": {"band_gap_eV": 3.84, "gap_type": "direct", "valence_top_at": "Γ", "conduction_bottom_at": "Γ", "least_direct_gap_eV": 3.84, "numerical_error_eV": 0.07, "quasiparticle_weight_at_valence_top": 0.78, "quasiparticle_weight_at_conduction_bottom": 0.82, "gap_between_the_same_states_in_r²SCAN_eV": 2.66, "gap_between_the_same_states_with_bare_exchange_eV": 9.0, "band_gap_with_spin_orbit_eV": 3.82, "least_direct_gap_with_spin_orbit_eV": 3.82}, "measured": ["Measured: band gap 3.32 eV (powder, UV-Vis diffuse reflectance).", "Measured: optical gap 3.32 eV (taking the transition as direct, at an unstated temperature, by diffuse reflectance, on a powder).", "Measured: optical gap 3.3 eV (orthorhombic)."], "ground_state": {"method": "r²SCAN", "program": "dft", "energy_above_hull_meV_per_atom": 0, "band_gap_eV": 2.66, "band_gap_with_spin_orbit_eV": 2.65, "magnetic_order": "none"}, "notes_on_the_results": {"notes": ["On 18 k-points, with the screening and the empty bands cut off at 100 eV, G₀W₀'s gap is an unconverged 3.49 eV. Extrapolating the mesh, from 8 and 18 points, changes that by −0.01 eV. Extrapolating the basis, by runs with harder PAW files and cutoffs of up to 260 eV on a coarser mesh, and by a remainder that is fitted to higher cutoffs in small cells, changes it by +0.35 eV. The numerical error is about ±0.07 eV, mostly from the basis.", "Spin–orbit coupling changes r²SCAN's gap by under 0.02 eV."]}, "run_times": {"this_property": ["G₀W₀@r²SCAN quasiparticle energies with their ground state, 3 runs (20 atoms): from 29 s (4 k-points, 873 bands, 100 eV screening cutoff) to 52 s (4 k-points, 956 bands, 105 eV screening cutoff) on 4 vCPUs (AMD EPYC), summing to 2.0 min.", "G₀W₀@r²SCAN quasiparticle energies with their ground state, 2 runs (20 atoms): 24 s (18 k-points, 873 bands, 100 eV screening cutoff) and 37 s (4 k-points, 1,768 bands, 165 eV screening cutoff) on 16 vCPUs (AMD EPYC).", "G₀W₀@r²SCAN quasiparticle energies with their ground state (20 atoms, 4 k-points, 3,379 bands, 260 eV screening cutoff): 69 s on 60 vCPUs (Intel Xeon).", "r²SCAN single point with band energies (20 atoms, 36 k-points, bands at 8 k-points): 16 s on 4 vCPUs (AMD EPYC).", "r²SCAN+SOC single point with band energies (20 atoms, 36 k-points, with a search for the band edges over many further k-points): 16 s on 16 vCPUs (AMD EPYC).", "Together these used 99 vCPU-minutes."]}}